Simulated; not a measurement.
{"property": "capture of carriers at a defect's level", "host": "germanium", "formula": "Ge", "space_group": "Fd-3m", "defect": "Co on a site of Ge", "symbol": "Co_Ge", "level": "(+1/0)", "series": ["Capture at the levels of Co_Ge in germanium", "Capture at the (+1/0) level of Co_Ge in germanium, alone and with a neighbouring defect", "Capture at the (+1/0) level of defects on a site of Ge in germanium", "Capture at the (+1/0) level of Co on a group-IV site, in several hosts"], "method": "Every value is calculated by DFT, and not measured, in our plane-wave PAW DFT code. Each is under its method's name: the screened hybrid HSE06; DD-r²SCAN, which is r²SCAN with a share of 1/ε∞ = 0.065 of unscreened exact exchange; the middle-range hybrid HISS; or plain r²SCAN, whose gap is too narrow. The cell has 216 sites, on the measured lattice (at 298 K, doi:10.1107/S0021889875010965), with a shifted 2×2×2 k-mesh and smooth cutoffs centred on 390 eV (HSE06 and HISS) and 510 eV (DD-r²SCAN and r²SCAN). The defect's runs and the band edges take large frozen cores for Ge. Each charge's start came from a search of many sites, shapes and spins in r²SCAN and HSE06. HSE06 relaxed those starts. To find two states that a downhill path joins, one charge's structure is then given the other charge and relaxed. Each method relaxed both states at those spins, and followed each along the line through the minima, with closed shells kept unpolarised. Lower electronic states were searched for at both minima's structures, and not at the other points. The points take a looser SCF tolerance than the default, which moved a test's energy by under 0.2 meV. Where the carrier leaves its orbital on the defect, the difference of the two curves is extended as a straight line. Levels have Kumagai and Oba's correction (Phys. Rev. B 89, 195205), and count from that method's own band edges. Cross-sections follow Alkauskas, Yan and Van de Walle (Phys. Rev. B 90, 075202), on each method's anharmonic curves. All take HSE06's electron–phonon coupling with the bands within 26 meV of the edge, uncorrected for the cell's charge, and a point charge's Sommerfeld factor at HSE06's harmonic mean mass. That analysis is by our own code. There is no spin–orbit coupling, dispersion term, vibrational entropy or narrowing of the gap by vibrations.", "lab_check": {"result": "This kind missed most of the marks that were set before it was compared with measurements. Only its levels passed. The figures are HSE06's, mostly for Si, Ge and GaN, and no gate oxide or silicon nitride was checked.", "levels": "Passed in HSE06 and DD-r²SCAN, and missed in the other two. 55 of 57 were found, and missed by 0.13 eV on average (10% of the gap), and by up to 0.67. DD-r²SCAN's missed by 0.13, HISS's by 0.18 and r²SCAN's by 0.28. Differences within a host missed by 0.14 eV, which is 90% of their mean size, though those over 0.2 eV had the right sign in 93% of pairs. The only three in oxides (Ga₂O₃ and ZnO) were all about 0.4 eV too shallow (34 to 71% of their depth). HSE06's gaps of GaN and AlN are 8% too narrow, and the other hybrids' 5 to 16% too wide. Oxides' gaps may be further off.", "relaxation_energies": "Missed. 20 were too large by 0.17 eV on average (53% of the measured mean), as an offset and not a factor, and the other hybrids' were larger still. In GaN about 0.07 eV of that comes from how the measured ones are defined. Changes within a host were good to 28%, and those over 0.1 eV had the right sign in 96% of pairs. Ten phonon energies were 37% too low, largely as they leave out the ions beyond the cell.", "light": "Missed. All 16 energies were too low, by 0.45 eV on average (17%; DD-r²SCAN's missed by 12% and HISS's by 11%) and by up to 1.3 in ZnO, though changes over 0.2 eV within a host all had the right sign. Ten widths in GaN were within 11% on average, but their order was unreliable.", "cross_sections": "Missed badly. 30 of 44 got a value. The 16 that release under three times their relaxation energy were off by a median factor of 10, and by up to 10⁵. The other 14 were off by a median factor of about 6,000, and by up to 10¹⁰ or more, nearly all too low, as were all 7 at attractive centres.", "barriers": "Missed. The cross-sections' own had a value for only 11, which missed by 0.02 eV on average, or as much as their size. Of the 16 classical barriers on the curves, 8 were under 0.1 eV, and the rest were 0.12 to 2.3 eV. So a high barrier or a small cross-section here doesn't show that the real capture is slow."}, "known_error": "A random sample, of 69 levels of 25 defects, was repeated in HSE06 in a cell about twice as large, at one k-point. In gaps over 2 eV the levels moved by 0.3% of the gap on average, the relaxation energies by 1.5% of their mean and the barriers by 5% of theirs. In narrower gaps those were 1.3%, 7% and 27%, the last mostly in a few cases. Cross-sections typically moved under twofold, but at worst by over 10⁵ (in Ge). By the later, fuller set of those repeats, about one in nine distances between the minima, and one in seven Huang–Rhys factors, moved by 10% or more. Searching 26 crossings in all coordinates changed their barriers by about 20% of their mean, and lowered 5 by over 0.1 eV. In a small cell, VASP's HSE06 repeated 172 sums of the two relaxation energies to 0.3% of their mean in the wider gaps, and to 0.5% in the narrower. In one more it ended in another electronic state, and was 55% higher. A barrier that rests on an extended curve is rough. Searching 47 defects again, with three times the random moves, found a state that was over 0.1 eV lower at 5 of their 154 stable charges (3%), all in oxides.", "definitions": "Q is the mass-weighted distance along the straight line from the higher charge's minimum (x = 0) to the lower's (x = 1). A charge's relaxation energy is its energy at the other's structure above its own minimum. Its phonon energy is from the cell's curvature along Q about that minimum, and its Huang–Rhys factor counts the phonons in its relaxation. A barrier on the curves is the least classical energy at which the two states meet, with the carrier at its band's edge. Tunnelling or a crossing off the line can make a real activation energy far lower, and a repulsive centre's field adds to it. Marcus's is (released − λ)²/4λ, for the mean relaxation energy λ, where the two are within twofold. A capture is inverted if it releases more than the final charge's relaxation energy. Light's energies are vertical ones, between the level and that band's edge. They're given where they lie in the gap and both charges keep the carrier on the defect, and don't show that it glows. A width is at half height, for a Gaussian. It takes one vibration along the line for all those in the cell, and so is narrower than they would give wherever soft and stiff ones both take part. A cross-section is for direct capture by many phonons alone, into one final structure, and is the coefficient over √(3kT/m), with the density-of-states mass. It leaves out capture through excited or hydrogen-like states, other vibrations, Auger capture and light, so a real one can be far larger. The carrier is taken to be in its band, though many oxides trap holes by themselves. A host's atom between the sites, with an empty site beside it, has sometimes just swung aside by about 1 Å, with its bonds whole. A small v is a vacancy.", "notes_with_values_in_HSE06_unless_they_name_another_method": ["Some of these results are doubtful; see the notes after them."], "band_gap_eV": {"HSE06": 0.79, "DD-r²SCAN": 0.7, "HISS": 1.06, "r²SCAN": 0.45}, "level_above_valence_band_eV": {"HSE06": -0.24, "DD-r²SCAN": -0.23, "HISS": -0.14, "r²SCAN": -0.27}, "distance_between_the_minima_u½Å": {"HSE06": 0.88, "DD-r²SCAN": 0.71, "HISS": 1.03, "r²SCAN": 0.66}, "longest_move_of_an_atom_Å": {"HSE06": 0.02, "DD-r²SCAN": 0.02, "HISS": 0.03, "r²SCAN": 0.02}, "states": [{"charge": 1, "net_spin_μB": 0, "structure_in_HSE06": "One Co lies on a 4-fold site of Ge, with 4 Ge at 2.40 Å.", "relaxation_energy_eV": {"HSE06": 0.03, "DD-r²SCAN": 0.02, "HISS": 0.05, "r²SCAN": 0.02}, "phonon_energy_meV": {"HSE06": 18, "DD-r²SCAN": 19, "HISS": 19, "r²SCAN": 19}, "Huang_Rhys_factor": {"HSE06": 1.7, "DD-r²SCAN": 1.2, "HISS": 2.4, "r²SCAN": 1.0}}, {"charge": 0, "net_spin_μB": 1, "structure_in_HSE06": "One Co lies on a 4-fold site of Ge, with 4 Ge at 2.37 to 2.38 Å.", "relaxation_energy_eV": {"HSE06": 0.03, "DD-r²SCAN": 0.02, "HISS": 0.05, "r²SCAN": 0.02}, "phonon_energy_meV": {"HSE06": 19, "DD-r²SCAN": 19, "HISS": 20, "r²SCAN": 20}, "Huang_Rhys_factor": {"HSE06": 1.7, "DD-r²SCAN": 1.2, "HISS": 2.5, "r²SCAN": 1.0}}], "electron_capture": {"reaction": "Co_Ge(+1) + e⁻ → Co_Ge(0)", "centre": "attractive", "energy_released_eV": {"HSE06": 1.03, "DD-r²SCAN": 0.94, "HISS": 1.2, "r²SCAN": 0.71}, "barrier_on_the_curves_eV": {"HSE06": "over 2.5", "DD-r²SCAN": "over 2.5", "HISS": "over 2.5", "r²SCAN": "over 2.5"}, "Marcus's_barrier_eV": {"HSE06": "over 2.5", "DD-r²SCAN": "over 2.5", "HISS": "over 2.5", "r²SCAN": "over 2.5"}, "doubts_on_the_cross_section": "In HSE06 the capture releases over three times its relaxation energy, where one vibration gives far too little, and other routes usually take over. The coupling is that of one of several orbitals of nearly the same energy, so the carrier's own may differ. An attractive centre often captures much faster through its hydrogen-like states.", "direct_multiphonon_cross_section_at_300_K_cm²": {"HSE06": "under 1e-24", "DD-r²SCAN": "under 1e-24", "HISS": "under 1e-24", "r²SCAN": "under 1e-24"}, "in_HSE06": {"coupling_eV_per_u½Å": 0.0022, "coupling_taken_at": "Co_Ge(0)", "Sommerfeld_factor_at_300_K": 3.8}}, "hole_capture": {"reaction": "Co_Ge(0) + h⁺ → Co_Ge(+1)", "centre": "neutral", "energy_released_eV": {"HSE06": -0.24, "DD-r²SCAN": -0.23, "HISS": -0.14, "r²SCAN": -0.27}, "barrier_on_the_curves_eV": {"HSE06": 0.53, "DD-r²SCAN": 0.67, "HISS": 0.18, "r²SCAN": 0.93}, "Marcus's_barrier_eV": {"HSE06": 0.59, "DD-r²SCAN": 0.71, "HISS": 0.18, "r²SCAN": 1.02}, "no_cross_section": "No usable electron–phonon coupling was obtained."}, "agreement_between_methods": {"the_level_lies": {"outside the gap": "HSE06, DD-r²SCAN, HISS and r²SCAN"}, "the_lower_barrier_on_the_curves_is": {"the hole's": "HSE06, DD-r²SCAN, HISS and r²SCAN"}, "the_electron's_capture_is": {"inverted": "HSE06, DD-r²SCAN, HISS and r²SCAN"}, "the_hole's_capture_is": {"not inverted": "HSE06, DD-r²SCAN, HISS and r²SCAN"}, "range_of_λ_among_the_hybrids_as_percent_of_its_mean": 73}, "atoms_in_HSE06": {"orbital_that_takes_the_carrier": "By Löwdin's projections at x = 0.5 and one k-point, which can make like atoms differ, it has 28% on Ge1 (mostly p) and 5% on Co1 (mostly d), and 18% on the half of the atoms that is furthest from the defect.", "bonds_and_near_distances_that_change_most_Å_from_+1_to_0": ["Ge2–Co1 2.396 → 2.375", "Ge3–Co1 2.397 → 2.375", "Ge1–Co1 2.396 → 2.375", "Ge4–Co1 2.397 → 2.375", "Ge5–Ge7 2.463 → 2.454", "Ge6–Ge8 2.463 → 2.454"], "columns": "atom | place at x = 0, in Å from the defect's middle | move to x = 1, in Å | moments at x = 0 and 1, in μB", "nearest_atoms": ["Co1 | 0.00 0.00 0.00 | 0.00 0.00 0.00 | 1.93 2.13", "Ge1 | -1.38 1.38 -1.38 | 0.01 -0.01 0.01 | -0.13 -0.06", "Ge2 | 1.38 1.38 1.38 | -0.01 -0.01 -0.01 | -0.13 -0.06", "Ge3 | 1.38 -1.38 -1.38 | -0.01 0.01 0.01 | -0.13 -0.06", "Ge4 | -1.38 -1.38 1.38 | 0.01 0.01 -0.01 | -0.13 -0.06", "Ge5 | 0.00 2.82 -2.82 | -0.02 0.00 0.00 | -0.03 -0.01", "Ge6 | 0.00 -2.82 -2.82 | 0.02 0.00 0.00 | -0.03 -0.01", "Ge7 | -1.42 4.24 -4.24 | 0.01 0.00 0.00 | -0.02 -0.01", "Ge8 | 1.42 -4.24 -4.24 | -0.01 0.00 0.00 | -0.02 -0.01"]}, "curves_in_HSE06": {"columns": "x | Q in u½Å | the cell's energy in eV above its own minimum, of Co_Ge(+1) | of Co_Ge(0). Brackets mark a point that the curve leaves out, as one charge's electrons are changing their state there or before it, and a dash one that wasn't obtained.", "points": ["-8.96 | -7.87 | 2.598 | 3.280", "-6.59 | -5.79 | 1.401 | 1.908", "-4.34 | -3.81 | 0.604 | 0.942", "-2.11 | -1.86 | 0.142 | 0.319", "0.00 | 0.00 | 0.000 | 0.033", "0.50 | 0.44 | 0.008 | 0.008", "1.00 | 0.88 | 0.031 | 0.000", "3.07 | 2.70 | (0.236) | 0.139", "5.29 | 4.65 | – | 0.603", "7.52 | 6.61 | – | 1.407", "9.81 | 8.62 | – | 2.608"]}, "host_crystal": {"primitive_cell_Å": ["0.0000 2.8289 -2.8289", "-2.8285 -2.8288 0.0000", "0.0000 2.8289 2.8289"], "supercell_matrix": [[3, 6, 3], [3, 0, 3], [3, 0, -3]], "nearest_image_Å": 17, "means_over_directions_in_HSE06": {"optical_permittivity": 15.36, "static_permittivity": 15.4}, "masses_of_one_band_and_valley_in_HSE06": {"electron": {"density_of_states": 0.21, "harmonic_mean": 0.12}, "hole": {"density_of_states": 0.39, "harmonic_mean": 0.077}}}, "notes_on_the_results": {"notes_with_values_in_HSE06_unless_they_name_another_method": ["Co_Ge(+1) has opposed moments, and may be a broken-symmetry stand-in for its true spin state.", "Co_Ge(0) has opposed moments, and may be a broken-symmetry stand-in for its true spin state.", "In HSE06, DD-r²SCAN, HISS and r²SCAN the level lies outside the gap, so one of the two charges would give up its carrier to a band."]}, "run_times": ["HSE06 relaxation and search for lower electronic states in our DFT code, 3 runs (216 atoms): 62 to 97 s each on one H200.", "HSE06 in our DFT code: both charges' relaxations, the points of both curves, and the searches for lower electronic states (216 atoms): 501 s on one H200.", "HSE06 relaxation of the perfect supercell, and band edges in the primitive cell, in our DFT code (216 atoms): 19 s on one H200.", "HSE06 electron–phonon couplings with the band edges in our DFT code (216 atoms): 449 s on one H200.", "DD-r²SCAN in our DFT code: both charges' relaxations, the points of both curves, and the searches for lower electronic states (216 atoms): 797 s on one H200.", "DD-r²SCAN relaxation of the perfect supercell, and band edges in the primitive cell, in our DFT code (216 atoms): 24 s on one H200.", "HISS in our DFT code: both charges' relaxations, the points of both curves, and the searches for lower electronic states (216 atoms): 657 s on one H100.", "HISS relaxation of the perfect supercell, and band edges in the primitive cell, in our DFT code (216 atoms): 32 s on one H200.", "r²SCAN in our DFT code: both charges' relaxations, the points of both curves, and the searches for lower electronic states (216 atoms): 3,487 s on 32 vCPUs (AMD EPYC).", "r²SCAN relaxation of the perfect supercell, and band edges in the primitive cell, in our DFT code (216 atoms): 76 s on 32 vCPUs (AMD EPYC)."]}